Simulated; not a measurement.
{"property": "core-level binding energies and their shifts (XPS)", "surface": "bare CoSi₂(111), ending in a Si–Co–Si trilayer", "species": "C2H2 (acetylene), adsorbed whole. 2 of its C are each bonded to 1 Co and 1 Si of the surface.", "structure_from": "r²SCAN+rVV10 in our DFT code relaxed it, after a search with a learned potential. It's the lowest structure found in which the adsorbate stays whole, and its reactions, which may lead lower, weren't searched for. In that functional it lies at -2.93 eV from the clean slab and the free adsorbate.", "series": ["Core levels after adsorption of the C2 hydrocarbons on bare CoSi₂(111), ending in a Si–Co–Si trilayer, changing the order of the C–C bond", "Core levels after adsorption of C2H2 on bare silicides and aluminides, changing the compound"], "slab": "The slab was cut from the bulk crystal, with 3 Si–Co–Si trilayers. The lowest is held at the bulk's places. Here its cell has 54 Si, 27 Co, 2 C and 2 H in all, on 1.10 nm², which makes 0.91 of the added species per nm².", "definition": "A binding energy is the energy that takes one electron out of that atom's core shell, with the other electrons relaxed and the nuclei held, as in the main line of an X-ray photoelectron spectrum (XPS). It counts from the Fermi level. For a shift from a gas, the clean face's work function is added. A shift is this line less the other, so that a positive one is a higher binding energy. Its initial-state part is the change in the depth of the shell's Kohn–Sham level without a hole, and its final-state part is the rest, which is negative where the hole is better screened. Satellites, multiplets and vibrations are left out.", "method": "Plane-wave PAW DFT in VASP 6.6.1, in r²SCAN, RPBE and PBEsol, all on that one structure, with a cutoff of 450 eV, real-space projectors, Gaussian smearing of 0.15 eV, a shifted 3×3 mesh, and the Coulomb kernel cut off across the vacuum. The PAW files are Si_GW, Co, C and H. Each energy is the difference of two self-consistent total energies, with and without the hole (ΔSCF). The hole is spherical and has no spin, and the rest of the core is frozen. The runs have no spin. The electron goes to the Fermi level. Our own classical correction, for a charge and its mirror image with the calculated dipole, takes out the repulsion of the hole's periodic images. Charges are Bader's, from critic2, and count the hole's own. They're only a rough guide to a shift, since a hole makes its atom's basin swell, and the border between two atoms of one element moves easily. So a species' gain of Bader electrons overstates what the hole draws from the slab, most of all where its atom is bonded to the surface. A bond here is a distance within about 0.4 Å of the sum of two covalent radii.", "scale": "The calculation gives only differences, so each functional is made to match one measured line of each element, which no shift depends on: C 1s at 290.84 eV in CH4 gas (as given by Wang and Chong, 2025); Co 2p3/2 at 778.06 eV from the Fermi level in CoTe₂ (as given by Shelke et al., 2025); Si 2p3/2 at 107.1 eV in SiH4 gas (our estimate from the 107.3 eV that Ozaki et al., 2016 give for Si 2p, which we take for the doublet's centre).", "known_errors": "Our lab check was on faces of metals, clean and with atoms or small molecules. r²SCAN missed 19 measured shifts of the substrate's own top atoms by 0.07 eV on average, or 20% of their mean size (RPBE by 0.06 eV and PBEsol by 0.06 eV), and by 0.1 at most, and had the right sign in 15 of the 15 of 0.2 eV or more. It missed 34 binding energies by 0.20 eV on average, or 0.05% (RPBE by 0.26 eV and PBEsol by 0.27 eV), and by 0.7 at most. In a change of those from one species or surface to another it missed by 0.29 eV, or 23% of the changes' mean size. That met our own marks. It had no case like this one, with such a species on this sort of substrate, so these values' errors may be larger. The scale of Co is set in a metallic crystal, and carries over to other materials less well. On such scales r²SCAN's binding energies of gases were off from measurements by -0.1 to +0.1 eV for Sn, -1.2 to -0.3 eV for Ti, -1.1 to -0.3 eV for Cr, +0.3 to +0.4 eV for Fe and +0.2 to +0.9 eV for Co (at most 0.3%), and no other element was tested. A distance between such a line and another element's has that error too, and shifts between like compounds should be surer. On the molecules by which we chose the PAW files, r²SCAN's shifts differed on average from those of all-electron PySCF, whose whole core relaxes, by 0.05 eV for C (1%; 10 molecules; 0.03 eV in the final-state part alone), 0.04 eV for Co (5%; 2 molecules; 0.17 eV in the final-state part alone) and 0.18 eV for Si (7%; 6 molecules; 0.11 eV in the final-state part alone). In tests on Al, Cu or Ru, a line moved by 0.02 eV on average and 0.07 at most with the holes twice as far apart, at the same coverage (6 holes, in PBEsol); by 0.01 eV on average and 0.02 at most with a finer k-mesh (6 holes, in PBEsol); by 0.04 eV on average and 0.14 at most with a cutoff of 600 eV and exact projectors (6 holes, in r²SCAN). At the top of a tall species the holes' distance moved one by 0.11 eV. No thicker slab of a metal was tested. No shift of a surface species from a free molecule was checked against measurements, and such a one also has the error of the face's vacuum level. The lines are for this coverage, and include the field of the species in the other cells. In three PBEsol tests outside metals, a quarter of the coverage moved a line by 0.14 to 0.37 eV, or 14 to 27% of the species' change to the vacuum level. A line also depends on its structure: bonds 0.02 Å shorter moved one molecule's Hf 4f by 0.22 eV.", "substrate": {"about": "Its own lines are of a hole in a supercell of 81 atoms of the bulk crystal, at the slab's calculated lattice. The scales' crystals have lattices of their own, so even a pure metal's line can differ a little from the one that sets its scale.", "binding_energy_eV": {"Co 2p3/2": {"r²SCAN": 778.54, "RPBE": 778.61, "PBEsol": 778.59}, "Si 2p3/2": {"r²SCAN": 99.39, "RPBE": 99.5, "PBEsol": 99.58}}, "clean_face's_work_function_eV": {"r²SCAN": 5.29, "RPBE": 5.06, "PBEsol": 5.2}, "work_function_with_the_species_in_r²SCAN_eV": 4.94}, "lines": [{"line": "C 1s", "atom": "C1", "which_is": "C in C2H2, bonded to H and C, and to Si and Co of the surface", "atoms_like_it_with_itself": 2, "bond_lengths_ang": {"H": [1.09], "C": [1.4], "surface Si": [1.87], "surface Co": [2.08]}, "height_over_the_clean_face's_outermost_heavy_atom_ang": 1.3, "binding_energy_eV": {"r²SCAN": 283.33, "RPBE": 283.39, "PBEsol": 283.54}, "shifts": [{"from": "free C2H2's C bonded to H and C", "eV": {"r²SCAN": -2.74, "RPBE": -2.85, "PBEsol": -2.72}, "initial-state_part_in_r²SCAN_eV": 1.47, "final-state_part_in_r²SCAN_eV": -4.21}], "in_r²SCAN": {"bader_charge_without_and_with_the_hole_e": [-0.79, -1.46], "species'_gain_of_bader_electrons_with_the_hole": 0.81, "correction_for_the_hole's_images_already_included_eV": 0.0}}, {"line": "Co 2p3/2", "atom": "Co2", "which_is": "surface Co bonded to 7 Si, and to 2 C of the species", "atoms_like_it_with_itself": 1, "bond_lengths_ang": {"Si": "2.26 to 2.41", "species C": [2.08, 2.08]}, "height_over_the_clean_face's_outermost_heavy_atom_ang": -0.6, "binding_energy_eV": {"r²SCAN": 778.5, "RPBE": 778.56, "PBEsol": 778.57}, "shifts": [{"from": "the substrate's own line", "eV": {"r²SCAN": -0.04, "RPBE": -0.04, "PBEsol": -0.03}, "initial-state_part_in_r²SCAN_eV": 0.07, "final-state_part_in_r²SCAN_eV": -0.11}], "in_r²SCAN": {"bader_charge_without_and_with_the_hole_e": [-0.75, -0.55], "correction_for_the_hole's_images_already_included_eV": 0.0}}, {"line": "Si 2p3/2", "atom": "Si3", "which_is": "surface Si bonded to 3 Co and Si, and to C of the species", "atoms_like_it_with_itself": 2, "bond_lengths_ang": {"Co": [2.25, 2.27, 2.35], "Si": [2.57], "species C": [1.87]}, "height_over_the_clean_face's_outermost_heavy_atom_ang": 0.0, "binding_energy_eV": {"r²SCAN": 99.0, "RPBE": 99.11, "PBEsol": 99.21}, "shifts": [{"from": "the substrate's own line", "eV": {"r²SCAN": -0.39, "RPBE": -0.39, "PBEsol": -0.36}, "initial-state_part_in_r²SCAN_eV": -0.38, "final-state_part_in_r²SCAN_eV": -0.01}], "in_r²SCAN": {"bader_charge_without_and_with_the_hole_e": [1.07, 0.14], "correction_for_the_hole's_images_already_included_eV": 0.0}}], "agreement_of_the_functionals": {"shifts_whose_sign_they_agree_on": 2, "shifts_whose_sign_they_disagree_on": 0, "other_shifts_within_0.1_eV_of_zero_in_one_or_more": 1, "their_mean_span": "0.06 eV, or 5% of the shifts' mean size"}, "clean_face's_top_atoms'_binding_energies_in_r²SCAN_eV": ["Si bonded to 3 Co and 3 Si, 0.0 Å deep: 98.54", "Co bonded to 7 Si, 0.7 Å deep: 778.24", "Si bonded to 4 Co and 3 Si, 1.4 Å deep: 99.23", "Si bonded to 4 Co, 2.9 Å deep: 99.33"], "structure": {"about": "In Å, with z along the outward normal. The atoms with lines are numbered, and the rest of the species and the slab's nearest atoms follow.", "cell_ang": [[11.259, 0.0, 0.0], [-5.629, 9.75, 0.0], [0.0, 0.0, 20.0]], "atoms": ["C1 0.00 0.00 0.00", "Co2 -0.86 0.31 -1.87", "Si3 1.18 -0.68 -1.28", "C -0.70 1.21 0.00", "H -1.52 1.29 0.72", "H -0.34 -0.75 0.72", "Si -0.70 2.58 -1.28", "Co 3.01 0.39 -2.05", "Si -2.76 -0.79 -1.32", "Co 1.15 -2.84 -2.00", "Si -2.62 1.47 -2.77", "Si -0.73 -1.79 -2.77", "Si -0.77 0.37 -4.22", "Si 1.08 1.43 -2.74", "Si 3.05 -1.81 -2.76"]}, "run_times": ["the ground state of a slab in VASP, in PBEsol and then RPBE and then r²SCAN (85 atoms): 1,069 s on 16 vCPUs (AMD EPYC).", "a core hole of a slab in VASP, in PBEsol and then RPBE and then r²SCAN, 3 runs (85 atoms): 1,167 to 1,760 s each on 16 vCPUs (AMD EPYC, Intel Xeon)."]}